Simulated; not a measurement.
{"material": "amorphous Hf₀.₉Sc₀.₁O₁.₆₇N₀.₁₉ on GaN", "family": "amorphous insulators on GaN and silicon carbide", "design": {"channel": "GaN", "host": "Hf", "guest": "Sc", "share": 0.1, "nitrogen": 0.1}, "what": "one periodic stack of amorphous Hf₀.₉Sc₀.₁O₁.₆₇N₀.₁₉ and GaN(0001), with two interfaces", "formula": "Ga120Hf34Sc4H18N128O71", "method": "Quenched from the melt with the learned potential PET-MAD, and partly relaxed in r²SCAN with the channel's inner planes held. The barriers use this stack's line-up, HSE06 edges for the channel, and dielectric-dependent PBE0 edges for the vibrating glass. The channel is two mirrored halves, whose backs are capped with hydrogen and face each other across a gap.", "check_against_measurements": {"summary": "Barriers for holes were compared with 18 photoemission values from three groups, mostly of simple oxides on GaN. A change of insulator within one group's values was 0.63 eV off, against 1.03 eV for predicting no change, but among the metal oxides alone it was hardly better than predicting no change. Barriers for electrons failed the same check (1.6 eV off, no better than no change), and oxynitrides, the interface's own dipole and the other properties are unchecked.", "properties": {"barrier for holes": {"bar": "missed, with an error in a change of 0.63 eV, where 0.5 was allowed and predicting no change gives 1.03", "least_change_taken_as_resolved": "0.65 eV"}}, "failed": {"barrier for electrons": "an error in a change of 1.63 eV, against a bar of 0.50 and 1.60 for predicting no change"}}, "known_limit": "Against 12 measured cases on GaN and SiC, ten of this method's conduction edges were within about 0.8 eV, as often high as low. MgO's was about 3 eV too low, and that of an oxide of Al and Ti 1.5 eV too high. So a change in the barrier for electrons between insulators was no better than predicting none.", "caveats": ["By our own rule, a cell is partly crystallised if its cations' strongest Bragg peak is over half a perfect crystal's. Glassy ones have 0.15 to 0.4 of it, and some lie between.", "The hybrid's gaps of these glasses can miss those of real films by about 2 eV either way. Silica's is 9.9 eV against a measured 8.9 (Afanas'ev and Stesmans, 2000), and MgO's barriers on GaN are 2.3 eV for holes and 0.1 for electrons, against a measured 1.2 and 2.8 (Supardan and colleagues, 2019)."], "against_photoemission": "This very pair wasn't compared. In the check's HfO₂ on GaN, the barrier for holes is 0.31 eV above the median of 2 series of measurements (whose values span 1.3 eV). Nitrogen moves the valence edge, and this design may miss by another amount.", "quench_ps": 13.8, "partly_crystallised": false, "strongest_bragg_peak_of_the_cations": 0.285, "barriers_ev": {"electrons": 1.471, "holes": 0.622}, "r2scan_gap_at_one_k_point_ev": 2.288, "largest_force_left_ev_angstrom": 0.091, "structure_from_learned_potential": {"lattice_angstrom": [[9.567, 5.524, 0.0], [-9.567, 5.524, 0.0], [0.0, 0.0, 44.353]], "sites_fractional": [["Ga", 0.9958, 0.4985, 0.6345], ["Ga", 0.1646, 0.8309, 0.634], ["Ga", 0.9975, 0.9984, 0.633], ["Ga", 0.1639, 0.3322, 0.6305], ["Ga", 0.3303, 0.6661, 0.6324], ["Ga", 0.3299, 0.1653, 0.6329], ["Ga", 0.4974, 0.4977, 0.6313], ["Ga", 0.6634, 0.8331, 0.6319], ["Ga", 0.4924, 0.9946, 0.6312], ["Ga", 0.6618, 0.3332, 0.6313], ["Ga", 0.8316, 0.6657, 0.6331], ["Ga", 0.8266, 0.1637, 0.6304], ["N", 0.1625, 0.6645, 0.6189], ["N", 0.3274, 0.9965, 0.6182], ["N", 0.1627, 0.1646, 0.6181], ["N", 0.3316, 0.5005, 0.6178], ["N", 0.4967, 0.831, 0.6176], ["N", 0.4948, 0.3305, 0.6174], ["N", 0.6652, 0.6654, 0.6183], ["N", 0.8323, 0.9998, 0.6178], ["N", 0.6593, 0.164, 0.6178], ["N", 0.8306, 0.4991, 0.6185], ["N", 0.9991, 0.8314, 0.6188], ["N", 0.9952, 0.3326, 0.618], ["Ga", 0.1659, 0.6665, 0.5746], ["Ga", 0.332, 0.9993, 0.5741], ["Ga", 0.1661, 0.166, 0.574], ["Ga", 0.3335, 0.5005, 0.5738], ["Ga", 0.4997, 0.8329, 0.5737], ["Ga", 0.499, 0.3326, 0.5737], ["Ga", 0.667, 0.6665, 0.5741], ["Ga", 0.8338, 0.9999, 0.5739], ["Ga", 0.6655, 0.1663, 0.5737], ["Ga", 0.8336, 0.5002, 0.5743], ["Ga", 0.0003, 0.833, 0.5745], ["Ga", 0.9995, 0.3339, 0.574], ["N", 0.0, 0.5, 0.5596], ["N", 0.1667, 0.8333, 0.5596], ["N", 0.0, 0.0, 0.5596], ["N", 0.1667, 0.3333, 0.5596], ["N", 0.3333, 0.6667, 0.5596], ["N", 0.3333, 0.1667, 0.5596], ["N", 0.5, 0.5, 0.5596], ["N", 0.6667, 0.8333, 0.5596], ["N", 0.5, 0.0, 0.5596], ["N", 0.6667, 0.3333, 0.5596], ["N", 0.8333, 0.6667, 0.5596], ["N", 0.8333, 0.1667, 0.5596], ["Ga", 0.0, 0.5, 0.5155], ["Ga", 0.1667, 0.8333, 0.5155], ["Ga", 0.0, 0.0, 0.5155], ["Ga", 0.1667, 0.3333, 0.5155], ["Ga", 0.3333, 0.6667, 0.5155], ["Ga", 0.3333, 0.1667, 0.5155], ["Ga", 0.5, 0.5, 0.5155], ["Ga", 0.6667, 0.8333, 0.5155], ["Ga", 0.5, 0.0, 0.5155], ["Ga", 0.6667, 0.3333, 0.5155], ["Ga", 0.8333, 0.6667, 0.5155], ["Ga", 0.8333, 0.1667, 0.5155], ["N", 0.1667, 0.6667, 0.5011], ["N", 0.3333, 1.0, 0.5011], ["N", 0.1667, 0.1667, 0.5011], ["N", 0.3333, 0.5, 0.5011], ["N", 0.5, 0.8333, 0.5011], ["N", 0.5, 0.3333, 0.5011], ["N", 0.6667, 0.6667, 0.5011], ["N", 0.8333, 1.0, 0.5011], ["N", 0.6667, 0.1667, 0.5011], ["N", 0.8333, 0.5, 0.5011], ["N", 0.0, 0.8333, 0.5011], ["N", 1.0, 0.3333, 0.5011], ["Ga", 0.1667, 0.6667, 0.4569], ["Ga", 0.3333, 1.0, 0.4569], ["Ga", 0.1667, 0.1667, 0.4569], ["Ga", 0.3333, 0.5, 0.4569], ["Ga", 0.5, 0.8333, 0.4569], ["Ga", 0.5, 0.3333, 0.4569], ["Ga", 0.6667, 0.6667, 0.4569], ["Ga", 0.8333, 1.0, 0.4569], ["Ga", 0.6667, 0.1667, 0.4569], ["Ga", 0.8333, 0.5, 0.4569], ["Ga", 0.0, 0.8333, 0.4569], ["Ga", 1.0, 0.3333, 0.4569], ["N", 0.0, 0.5, 0.4425], ["N", 0.1667, 0.8333, 0.4425], ["N", 0.0, 0.0, 0.4425], ["N", 0.1667, 0.3333, 0.4425], ["N", 0.3333, 0.6667, 0.4425], ["N", 0.3333, 0.1667, 0.4425], ["N", 0.5, 0.5, 0.4425], ["N", 0.6667, 0.8333, 0.4425], ["N", 0.5, 0.0, 0.4425], ["N", 0.6667, 0.3333, 0.4425], ["N", 0.8333, 0.6667, 0.4425], ["N", 0.8333, 0.1667, 0.4425], ["Ga", 0.0, 0.5, 0.3984], ["Ga", 0.1667, 0.8333, 0.3984], ["Ga", 0.0, 0.0, 0.3984], ["Ga", 0.1667, 0.3333, 0.3984], ["Ga", 0.3333, 0.6667, 0.3984], ["Ga", 0.3333, 0.1667, 0.3984], ["Ga", 0.5, 0.5, 0.3984], ["Ga", 0.6667, 0.8333, 0.3984], ["Ga", 0.5, 0.0, 0.3984], ["Ga", 0.6667, 0.3333, 0.3984], ["Ga", 0.8333, 0.6667, 0.3984], ["Ga", 0.8333, 0.1667, 0.3984], ["N", 0.1667, 0.6667, 0.3839], ["N", 0.3333, 1.0, 0.3839], ["N", 0.1667, 0.1667, 0.3839], ["N", 0.3333, 0.5, 0.3839], ["N", 0.5, 0.8333, 0.3839], ["N", 0.5, 0.3333, 0.3839], ["N", 0.6667, 0.6667, 0.3839], ["N", 0.8333, 1.0, 0.3839], ["N", 0.6667, 0.1667, 0.3839], ["N", 0.8333, 0.5, 0.3839], ["N", 0.0, 0.8333, 0.3839], ["N", 1.0, 0.3333, 0.3839], ["H", 0.3333, 1.0, 0.3609], ["H", 0.1667, 0.1667, 0.3609], ["H", 0.3333, 0.5, 0.3609], ["H", 0.5, 0.8333, 0.3609], ["H", 0.6667, 0.6667, 0.3609], ["H", 0.6667, 0.1667, 0.3609], ["H", 0.8333, 0.5, 0.3609], ["H", 0.0, 0.8333, 0.3609], ["H", 1.0, 0.3333, 0.3609], ["Ga", 0.0, 0.503, 0.0018], ["Ga", 0.1629, 0.8329, 0.0028], ["Ga", 0.9949, 0.0027, 0.9975], ["Ga", 0.1652, 0.3342, 0.0001], ["Ga", 0.3315, 0.6683, 0.001], ["Ga", 0.3282, 0.162, 0.9986], ["Ga", 0.4992, 0.5047, 0.0039], ["Ga", 0.6666, 0.8371, 0.9985], ["Ga", 0.4929, 0.9954, 0.0008], ["Ga", 0.6669, 0.3329, 0.0027], ["Ga", 0.8327, 0.6674, 0.9988], ["Ga", 0.8339, 0.1687, 0.9976], ["N", 0.1656, 0.6675, 0.0159], ["N", 0.3303, 0.0004, 0.0153], ["N", 0.1642, 0.1664, 0.0134], ["N", 0.3292, 0.4993, 0.0154], ["N", 0.5, 0.8339, 0.0147], ["N", 0.4964, 0.3317, 0.0142], ["N", 0.669, 0.6714, 0.0143], ["N", 0.8327, 0.004, 0.014], ["N", 0.6644, 0.1633, 0.014], ["N", 0.8318, 0.5008, 0.0151], ["N", 0.9962, 0.8376, 0.0139], ["N", 0.9984, 0.3339, 0.0142], ["Ga", 0.1669, 0.6667, 0.0593], ["Ga", 0.3335, 0.0006, 0.059], ["Ga", 0.166, 0.1661, 0.0578], ["Ga", 0.3319, 0.4996, 0.0591], ["Ga", 0.5007, 0.8335, 0.0585], ["Ga", 0.4989, 0.3322, 0.0587], ["Ga", 0.6683, 0.6686, 0.0584], ["Ga", 0.8337, 0.0008, 0.0578], ["Ga", 0.6671, 0.1655, 0.0583], ["Ga", 0.8335, 0.5008, 0.0589], ["Ga", 0.999, 0.8346, 0.0581], ["Ga", 0.9994, 0.3327, 0.0583], ["N", 0.0, 0.5, 0.073], ["N", 0.1667, 0.8333, 0.073], ["N", 0.0, 0.0, 0.073], ["N", 0.1667, 0.3333, 0.073], ["N", 0.3333, 0.6667, 0.073], ["N", 0.3333, 0.1667, 0.073], ["N", 0.5, 0.5, 0.073], ["N", 0.6667, 0.8333, 0.073], ["N", 0.5, 0.0, 0.073], ["N", 0.6667, 0.3333, 0.073], ["N", 0.8333, 0.6667, 0.073], ["N", 0.8333, 0.1667, 0.073], ["Ga", 0.0, 0.5, 0.1171], ["Ga", 0.1667, 0.8333, 0.1171], ["Ga", 0.0, 0.0, 0.1171], ["Ga", 0.1667, 0.3333, 0.1171], ["Ga", 0.3333, 0.6667, 0.1171], ["Ga", 0.3333, 0.1667, 0.1171], ["Ga", 0.5, 0.5, 0.1171], ["Ga", 0.6667, 0.8333, 0.1171], ["Ga", 0.5, 0.0, 0.1171], ["Ga", 0.6667, 0.3333, 0.1171], ["Ga", 0.8333, 0.6667, 0.1171], ["Ga", 0.8333, 0.1667, 0.1171], ["N", 0.1667, 0.6667, 0.1315], ["N", 0.3333, 1.0, 0.1315], ["N", 0.1667, 0.1667, 0.1315], ["N", 0.3333, 0.5, 0.1315], ["N", 0.5, 0.8333, 0.1315], ["N", 0.5, 0.3333, 0.1315], ["N", 0.6667, 0.6667, 0.1315], ["N", 0.8333, 1.0, 0.1315], ["N", 0.6667, 0.1667, 0.1315], ["N", 0.8333, 0.5, 0.1315], ["N", 0.0, 0.8333, 0.1315], ["N", 1.0, 0.3333, 0.1315], ["Ga", 0.1667, 0.6667, 0.1757], ["Ga", 0.3333, 1.0, 0.1757], ["Ga", 0.1667, 0.1667, 0.1757], ["Ga", 0.3333, 0.5, 0.1757], ["Ga", 0.5, 0.8333, 0.1757], ["Ga", 0.5, 0.3333, 0.1757], ["Ga", 0.6667, 0.6667, 0.1757], ["Ga", 0.8333, 1.0, 0.1757], ["Ga", 0.6667, 0.1667, 0.1757], ["Ga", 0.8333, 0.5, 0.1757], ["Ga", 0.0, 0.8333, 0.1757], ["Ga", 1.0, 0.3333, 0.1757], ["N", 0.0, 0.5, 0.1901], ["N", 0.1667, 0.8333, 0.1901], ["N", 0.0, 0.0, 0.1901], ["N", 0.1667, 0.3333, 0.1901], ["N", 0.3333, 0.6667, 0.1901], ["N", 0.3333, 0.1667, 0.1901], ["N", 0.5, 0.5, 0.1901], ["N", 0.6667, 0.8333, 0.1901], ["N", 0.5, 0.0, 0.1901], ["N", 0.6667, 0.3333, 0.1901], ["N", 0.8333, 0.6667, 0.1901], ["N", 0.8333, 0.1667, 0.1901], ["Ga", 0.0, 0.5, 0.2342], ["Ga", 0.1667, 0.8333, 0.2342], ["Ga", 0.0, 0.0, 0.2342], ["Ga", 0.1667, 0.3333, 0.2342], ["Ga", 0.3333, 0.6667, 0.2342], ["Ga", 0.3333, 0.1667, 0.2342], ["Ga", 0.5, 0.5, 0.2342], ["Ga", 0.6667, 0.8333, 0.2342], ["Ga", 0.5, 0.0, 0.2342], ["Ga", 0.6667, 0.3333, 0.2342], ["Ga", 0.8333, 0.6667, 0.2342], ["Ga", 0.8333, 0.1667, 0.2342], ["N", 0.1667, 0.6667, 0.2487], ["N", 0.3333, 1.0, 0.2487], ["N", 0.1667, 0.1667, 0.2487], ["N", 0.3333, 0.5, 0.2487], ["N", 0.5, 0.8333, 0.2487], ["N", 0.5, 0.3333, 0.2487], ["N", 0.6667, 0.6667, 0.2487], ["N", 0.8333, 1.0, 0.2487], ["N", 0.6667, 0.1667, 0.2487], ["N", 0.8333, 0.5, 0.2487], ["N", 0.0, 0.8333, 0.2487], ["N", 1.0, 0.3333, 0.2487], ["H", 0.3333, 1.0, 0.2717], ["H", 0.1667, 0.1667, 0.2717], ["H", 0.3333, 0.5, 0.2717], ["H", 0.5, 0.8333, 0.2717], ["H", 0.6667, 0.6667, 0.2717], ["H", 0.6667, 0.1667, 0.2717], ["H", 0.8333, 0.5, 0.2717], ["H", 0.0, 0.8333, 0.2717], ["H", 1.0, 0.3333, 0.2717], ["Hf", 0.217, 0.5623, 0.7594], ["Sc", 0.271, 0.2603, 0.7602], ["O", 0.231, 0.3981, 0.7806], ["O", 0.3876, 0.6552, 0.7897], ["Hf", 0.3816, 0.562, 0.9316], ["O", 0.6609, 0.6485, 0.7196], ["Sc", 0.4707, 0.8313, 0.8195], ["Hf", 0.4118, 0.3174, 0.8737], ["Hf", 0.7922, 0.9637, 0.8399], ["O", 0.9837, 0.5727, 0.8458], ["O", 0.9894, 0.0333, 0.9552], ["O", 0.6746, 0.5139, 0.8471], ["O", 0.1605, 0.3466, 0.6722], ["O", 0.1457, 0.4205, 0.726], ["O", 0.0122, 0.5136, 0.9597], ["O", 0.0235, 0.0447, 0.8434], ["Hf", 0.6057, 0.4525, 0.7047], ["O", 0.2699, 0.2793, 0.8327], ["O", 0.5594, 0.9513, 0.7821], ["O", 0.9765, 0.5022, 0.9032], ["O", 0.533, 0.6864, 0.906], ["O", 0.3375, 0.6726, 0.6745], ["O", 0.9936, 0.9733, 0.6749], ["O", 0.8963, 0.1882, 0.8434], ["Sc", 0.3334, 0.4999, 0.697], ["O", 0.8396, 0.9998, 0.7936], ["Hf", 0.2316, 0.0803, 0.8226], ["O", 0.9684, 0.7632, 0.7909], ["Hf", 0.755, 0.6417, 0.8071], ["O", 0.6643, 0.0328, 0.9054], ["N", 0.8157, 0.9014, 0.8865], ["O", 0.8197, 0.5179, 0.7269], ["O", 0.158, 0.3354, 0.9571], ["Hf", 0.6408, 0.6775, 0.8711], ["Hf", 0.9443, 0.9126, 0.7659], ["O", 0.8418, 0.779, 0.8411], ["Hf", 0.6047, 0.1407, 0.8687], ["O", 0.653, 0.3208, 0.9601], ["Hf", 0.6387, 0.1575, 0.696], ["O", 0.2039, 0.4984, 0.907], ["O", 0.4988, 0.5065, 0.9618], ["Hf", 0.1588, 0.5987, 0.8741], ["N", 0.9904, 0.4956, 0.6776], ["Hf", 0.8091, 0.8311, 0.6991], ["O", 0.1184, 0.9525, 0.9144], ["O", 0.4652, 0.1099, 0.9054], ["O", 0.9851, 0.8357, 0.7258], ["Hf", 0.1657, 0.1606, 0.9301], ["O", 0.6886, 0.8631, 0.958], ["O", 0.5564, 0.0013, 0.7289], ["Hf", 0.5036, 0.3506, 0.9417], ["Hf", 0.9933, 0.3309, 0.6944], ["Hf", 0.5703, 0.3245, 0.8106], ["N", 0.1343, 0.434, 0.8442], ["Hf", 0.7503, 0.0639, 0.7629], ["O", 0.1679, 0.8225, 0.6779], ["Hf", 0.6476, 0.1526, 0.9369], ["O", 0.8257, 0.9663, 0.7349], ["O", 0.3978, 0.6708, 0.7307], ["N", 0.8361, 0.1873, 0.9541], ["O", 0.8119, 0.176, 0.6724], ["O", 0.2775, 0.7348, 0.8413], ["Hf", 0.1204, 0.742, 0.8133], ["N", 0.5262, 0.4846, 0.7958], ["Hf", 0.0125, 0.3619, 0.9328], ["Hf", 0.7968, 0.4738, 0.878], ["O", 0.6187, 0.2072, 0.782], ["O", 0.2124, 0.1678, 0.8836], ["Hf", 0.9897, 0.8811, 0.8759], ["O", 0.1194, 0.0603, 0.786], ["O", 0.3113, 0.9739, 0.7275], ["O", 0.7753, 0.4722, 0.7931], ["O", 0.1671, 0.6859, 0.729], ["O", 0.7366, 0.2891, 0.9], ["Hf", 0.9447, 0.3791, 0.8219], ["O", 0.0109, 0.2049, 0.9054], ["N", 0.3249, 0.1577, 0.955], ["O", 0.3433, 0.6669, 0.9606], ["O", 0.5984, 0.4215, 0.9004], ["O", 0.1393, 0.8914, 0.8446], ["N", 0.5977, 0.7561, 0.835], ["O", 0.4859, 0.481, 0.6731], ["O", 0.1487, 0.1343, 0.7295], ["Sc", 0.5376, 0.62, 0.7567], ["O", 0.4291, 0.4223, 0.7308], ["Hf", 0.0861, 0.2401, 0.861], ["O", 0.3835, 0.1845, 0.7853], ["Hf", 0.9946, 0.6538, 0.703], ["O", 0.7341, 0.7459, 0.7733], ["O", 0.8598, 0.6609, 0.9585], ["Hf", 0.4385, 0.0389, 0.7646], ["O", 0.8759, 0.2731, 0.7818], ["O", 0.1638, 0.8219, 0.9614], ["O", 0.3103, 0.1454, 0.6736], ["O", 0.4741, 0.9994, 0.9586], ["O", 0.7458, 0.3201, 0.8428], ["Hf", 0.0094, 0.6721, 0.9339], ["Hf", 0.7735, 0.3614, 0.7561], ["O", 0.0782, 0.5597, 0.7902], ["Hf", 0.3658, 0.4956, 0.818], ["O", 0.6795, 0.8444, 0.6726], ["Hf", 0.8064, 0.9916, 0.9276], ["O", 0.2068, 0.7679, 0.9057], ["O", 0.8925, 0.6796, 0.8946], ["O", 0.815, 0.2351, 0.7269], ["O", 0.5911, 0.2741, 0.7286], ["O", 0.4347, 0.5002, 0.8615], ["O", 0.3501, 0.3595, 0.9167], ["N", 0.4565, 0.1884, 0.8458], ["O", 0.6419, 0.3248, 0.6733], ["Hf", 0.1723, 0.0133, 0.7011], ["O", 0.6196, 0.0036, 0.843], ["Hf", 0.3562, 0.8213, 0.7053], ["Hf", 0.3, 0.9533, 0.9295], ["O", 0.8382, 0.6698, 0.6758], ["O", 0.4849, 0.9865, 0.6737], ["O", 0.2928, 0.9061, 0.7945]]}, "structure_after_r2scan": {"lattice_angstrom": [[9.567, 5.524, 0.0], [-9.567, 5.524, 0.0], [0.0, 0.0, 44.353]], "sites_fractional": [["Ga", 0.9995, 0.4994, 0.6346], ["Ga", 0.1679, 0.8317, 0.6339], ["Ga", 0.0012, 0.9987, 0.6331], ["Ga", 0.1678, 0.3327, 0.6305], ["Ga", 0.3339, 0.6668, 0.6325], ["Ga", 0.3336, 0.1656, 0.6327], ["Ga", 0.5014, 0.4985, 0.6315], ["Ga", 0.6672, 0.8336, 0.6322], ["Ga", 0.4963, 0.9957, 0.6315], ["Ga", 0.6653, 0.3337, 0.6312], ["Ga", 0.8352, 0.6663, 0.6332], ["Ga", 0.8303, 0.1644, 0.6304], ["N", 0.1664, 0.6655, 0.6188], ["N", 0.3311, 0.9969, 0.618], ["N", 0.1661, 0.1651, 0.618], ["N", 0.3354, 0.5012, 0.6179], ["N", 0.5004, 0.832, 0.6177], ["N", 0.4983, 0.3313, 0.6173], ["N", 0.6688, 0.6661, 0.6183], ["N", 0.8359, 0.0004, 0.6179], ["N", 0.6628, 0.1645, 0.6177], ["N", 0.834, 0.4998, 0.6185], ["N", 0.0021, 0.832, 0.6187], ["N", 0.9991, 0.3333, 0.618], ["Ga", 0.1663, 0.6667, 0.5747], ["Ga", 0.3325, 0.9992, 0.5742], ["Ga", 0.1663, 0.166, 0.5741], ["Ga", 0.3339, 0.5007, 0.5739], ["Ga", 0.5001, 0.8331, 0.574], ["Ga", 0.4994, 0.3328, 0.5738], ["Ga", 0.6674, 0.6666, 0.5743], ["Ga", 0.8342, 1.0, 0.574], ["Ga", 0.6657, 0.1663, 0.5738], ["Ga", 0.834, 0.5005, 0.5744], ["Ga", 0.0005, 0.8331, 0.5746], ["Ga", 0.9999, 0.3341, 0.5741], ["N", 0.0, 0.5, 0.5596], ["N", 0.1667, 0.8333, 0.5596], ["N", 0.0, 0.0, 0.5596], ["N", 0.1667, 0.3333, 0.5596], ["N", 0.3333, 0.6667, 0.5596], ["N", 0.3333, 0.1667, 0.5596], ["N", 0.5, 0.5, 0.5596], ["N", 0.6667, 0.8333, 0.5596], ["N", 0.5, 0.0, 0.5596], ["N", 0.6667, 0.3333, 0.5596], ["N", 0.8333, 0.6667, 0.5596], ["N", 0.8333, 0.1667, 0.5596], ["Ga", 0.0, 0.5, 0.5155], ["Ga", 0.1667, 0.8333, 0.5155], ["Ga", 0.0, 0.0, 0.5155], ["Ga", 0.1667, 0.3333, 0.5155], ["Ga", 0.3333, 0.6667, 0.5155], ["Ga", 0.3333, 0.1667, 0.5155], ["Ga", 0.5, 0.5, 0.5155], ["Ga", 0.6667, 0.8333, 0.5155], ["Ga", 0.5, 0.0, 0.5155], ["Ga", 0.6667, 0.3333, 0.5155], ["Ga", 0.8333, 0.6667, 0.5155], ["Ga", 0.8333, 0.1667, 0.5155], ["N", 0.1667, 0.6667, 0.5011], ["N", 0.3333, 1.0, 0.5011], ["N", 0.1667, 0.1667, 0.5011], ["N", 0.3333, 0.5, 0.5011], ["N", 0.5, 0.8333, 0.5011], ["N", 0.5, 0.3333, 0.5011], ["N", 0.6667, 0.6667, 0.5011], ["N", 0.8333, 1.0, 0.5011], ["N", 0.6667, 0.1667, 0.5011], ["N", 0.8333, 0.5, 0.5011], ["N", 0.0, 0.8333, 0.5011], ["N", 1.0, 0.3333, 0.5011], ["Ga", 0.1667, 0.6667, 0.4569], ["Ga", 0.3333, 1.0, 0.4569], ["Ga", 0.1667, 0.1667, 0.4569], ["Ga", 0.3333, 0.5, 0.4569], ["Ga", 0.5, 0.8333, 0.4569], ["Ga", 0.5, 0.3333, 0.4569], ["Ga", 0.6667, 0.6667, 0.4569], ["Ga", 0.8333, 1.0, 0.4569], ["Ga", 0.6667, 0.1667, 0.4569], ["Ga", 0.8333, 0.5, 0.4569], ["Ga", 0.0, 0.8333, 0.4569], ["Ga", 1.0, 0.3333, 0.4569], ["N", 0.0, 0.5, 0.4425], ["N", 0.1667, 0.8333, 0.4425], ["N", 0.0, 0.0, 0.4425], ["N", 0.1667, 0.3333, 0.4425], ["N", 0.3333, 0.6667, 0.4425], ["N", 0.3333, 0.1667, 0.4425], ["N", 0.5, 0.5, 0.4425], ["N", 0.6667, 0.8333, 0.4425], ["N", 0.5, 0.0, 0.4425], ["N", 0.6667, 0.3333, 0.4425], ["N", 0.8333, 0.6667, 0.4425], ["N", 0.8333, 0.1667, 0.4425], ["Ga", 0.0, 0.5, 0.3984], ["Ga", 0.1667, 0.8333, 0.3984], ["Ga", 0.0, 0.0, 0.3984], ["Ga", 0.1667, 0.3333, 0.3984], ["Ga", 0.3333, 0.6667, 0.3984], ["Ga", 0.3333, 0.1667, 0.3984], ["Ga", 0.5, 0.5, 0.3984], ["Ga", 0.6667, 0.8333, 0.3984], ["Ga", 0.5, 0.0, 0.3984], ["Ga", 0.6667, 0.3333, 0.3984], ["Ga", 0.8333, 0.6667, 0.3984], ["Ga", 0.8333, 0.1667, 0.3984], ["N", 0.1667, 0.6667, 0.3839], ["N", 0.3333, 1.0, 0.3839], ["N", 0.1667, 0.1667, 0.3839], ["N", 0.3333, 0.5, 0.3839], ["N", 0.5, 0.8333, 0.3839], ["N", 0.5, 0.3333, 0.3839], ["N", 0.6667, 0.6667, 0.3839], ["N", 0.8333, 1.0, 0.3839], ["N", 0.6667, 0.1667, 0.3839], ["N", 0.8333, 0.5, 0.3839], ["N", 0.0, 0.8333, 0.3839], ["N", 1.0, 0.3333, 0.3839], ["H", 0.3333, 1.0, 0.3609], ["H", 0.1667, 0.1667, 0.3609], ["H", 0.3333, 0.5, 0.3609], ["H", 0.5, 0.8333, 0.3609], ["H", 0.6667, 0.6667, 0.3609], ["H", 0.6667, 0.1667, 0.3609], ["H", 0.8333, 0.5, 0.3609], ["H", 0.0, 0.8333, 0.3609], ["H", 1.0, 0.3333, 0.3609], ["Ga", 0.0022, 0.5034, 0.0016], ["Ga", 0.1651, 0.8331, 0.0026], ["Ga", 0.9968, 0.0034, 0.9977], ["Ga", 0.1677, 0.3353, 0.9999], ["Ga", 0.3337, 0.6687, 0.0006], ["Ga", 0.3298, 0.1621, 0.9987], ["Ga", 0.5012, 0.5047, 0.0036], ["Ga", 0.6685, 0.8373, 0.9984], ["Ga", 0.4951, 0.9961, 0.0009], ["Ga", 0.6686, 0.3337, 0.0027], ["Ga", 0.8356, 0.6685, 0.9985], ["Ga", 0.8365, 0.1693, 0.9977], ["N", 0.1677, 0.6679, 0.0158], ["N", 0.3323, 0.0005, 0.0153], ["N", 0.1659, 0.1672, 0.0135], ["N", 0.3319, 0.5001, 0.0153], ["N", 0.5019, 0.8344, 0.0146], ["N", 0.4983, 0.3322, 0.0144], ["N", 0.671, 0.6715, 0.014], ["N", 0.8344, 0.0041, 0.014], ["N", 0.6666, 0.1643, 0.014], ["N", 0.8342, 0.5016, 0.0149], ["N", 0.9989, 0.8383, 0.0138], ["N", 0.0009, 0.3349, 0.0142], ["Ga", 0.1671, 0.6667, 0.0592], ["Ga", 0.3336, 0.0006, 0.0589], ["Ga", 0.1662, 0.1663, 0.0578], ["Ga", 0.3321, 0.4997, 0.059], ["Ga", 0.5008, 0.8335, 0.0584], ["Ga", 0.4989, 0.3323, 0.0586], ["Ga", 0.6685, 0.6687, 0.0582], ["Ga", 0.8338, 0.0008, 0.0578], ["Ga", 0.6672, 0.1656, 0.0583], ["Ga", 0.8338, 0.501, 0.0587], ["Ga", 0.9992, 0.8346, 0.058], ["Ga", 0.9997, 0.3328, 0.0582], ["N", 0.0, 0.5, 0.073], ["N", 0.1667, 0.8333, 0.073], ["N", 0.0, 0.0, 0.073], ["N", 0.1667, 0.3333, 0.073], ["N", 0.3333, 0.6667, 0.073], ["N", 0.3333, 0.1667, 0.073], ["N", 0.5, 0.5, 0.073], ["N", 0.6667, 0.8333, 0.073], ["N", 0.5, 0.0, 0.073], ["N", 0.6667, 0.3333, 0.073], ["N", 0.8333, 0.6667, 0.073], ["N", 0.8333, 0.1667, 0.073], ["Ga", 0.0, 0.5, 0.1171], ["Ga", 0.1667, 0.8333, 0.1171], ["Ga", 0.0, 0.0, 0.1171], ["Ga", 0.1667, 0.3333, 0.1171], ["Ga", 0.3333, 0.6667, 0.1171], ["Ga", 0.3333, 0.1667, 0.1171], ["Ga", 0.5, 0.5, 0.1171], ["Ga", 0.6667, 0.8333, 0.1171], ["Ga", 0.5, 0.0, 0.1171], ["Ga", 0.6667, 0.3333, 0.1171], ["Ga", 0.8333, 0.6667, 0.1171], ["Ga", 0.8333, 0.1667, 0.1171], ["N", 0.1667, 0.6667, 0.1315], ["N", 0.3333, 1.0, 0.1315], ["N", 0.1667, 0.1667, 0.1315], ["N", 0.3333, 0.5, 0.1315], ["N", 0.5, 0.8333, 0.1315], ["N", 0.5, 0.3333, 0.1315], ["N", 0.6667, 0.6667, 0.1315], ["N", 0.8333, 1.0, 0.1315], ["N", 0.6667, 0.1667, 0.1315], ["N", 0.8333, 0.5, 0.1315], ["N", 0.0, 0.8333, 0.1315], ["N", 1.0, 0.3333, 0.1315], ["Ga", 0.1667, 0.6667, 0.1757], ["Ga", 0.3333, 1.0, 0.1757], ["Ga", 0.1667, 0.1667, 0.1757], ["Ga", 0.3333, 0.5, 0.1757], ["Ga", 0.5, 0.8333, 0.1757], ["Ga", 0.5, 0.3333, 0.1757], ["Ga", 0.6667, 0.6667, 0.1757], ["Ga", 0.8333, 1.0, 0.1757], ["Ga", 0.6667, 0.1667, 0.1757], ["Ga", 0.8333, 0.5, 0.1757], ["Ga", 0.0, 0.8333, 0.1757], ["Ga", 1.0, 0.3333, 0.1757], ["N", 0.0, 0.5, 0.1901], ["N", 0.1667, 0.8333, 0.1901], ["N", 0.0, 0.0, 0.1901], ["N", 0.1667, 0.3333, 0.1901], ["N", 0.3333, 0.6667, 0.1901], ["N", 0.3333, 0.1667, 0.1901], ["N", 0.5, 0.5, 0.1901], ["N", 0.6667, 0.8333, 0.1901], ["N", 0.5, 0.0, 0.1901], ["N", 0.6667, 0.3333, 0.1901], ["N", 0.8333, 0.6667, 0.1901], ["N", 0.8333, 0.1667, 0.1901], ["Ga", 0.0, 0.5, 0.2342], ["Ga", 0.1667, 0.8333, 0.2342], ["Ga", 0.0, 0.0, 0.2342], ["Ga", 0.1667, 0.3333, 0.2342], ["Ga", 0.3333, 0.6667, 0.2342], ["Ga", 0.3333, 0.1667, 0.2342], ["Ga", 0.5, 0.5, 0.2342], ["Ga", 0.6667, 0.8333, 0.2342], ["Ga", 0.5, 0.0, 0.2342], ["Ga", 0.6667, 0.3333, 0.2342], ["Ga", 0.8333, 0.6667, 0.2342], ["Ga", 0.8333, 0.1667, 0.2342], ["N", 0.1667, 0.6667, 0.2487], ["N", 0.3333, 1.0, 0.2487], ["N", 0.1667, 0.1667, 0.2487], ["N", 0.3333, 0.5, 0.2487], ["N", 0.5, 0.8333, 0.2487], ["N", 0.5, 0.3333, 0.2487], ["N", 0.6667, 0.6667, 0.2487], ["N", 0.8333, 1.0, 0.2487], ["N", 0.6667, 0.1667, 0.2487], ["N", 0.8333, 0.5, 0.2487], ["N", 0.0, 0.8333, 0.2487], ["N", 1.0, 0.3333, 0.2487], ["H", 0.3333, 1.0, 0.2717], ["H", 0.1667, 0.1667, 0.2717], ["H", 0.3333, 0.5, 0.2717], ["H", 0.5, 0.8333, 0.2717], ["H", 0.6667, 0.6667, 0.2717], ["H", 0.6667, 0.1667, 0.2717], ["H", 0.8333, 0.5, 0.2717], ["H", 0.0, 0.8333, 0.2717], ["H", 1.0, 0.3333, 0.2717], ["Hf", 0.2269, 0.5636, 0.7597], ["Sc", 0.2854, 0.2634, 0.7602], ["O", 0.2419, 0.3998, 0.7802], ["O", 0.3978, 0.6557, 0.7898], ["Hf", 0.3854, 0.5579, 0.9315], ["O", 0.6731, 0.6514, 0.72], ["Sc", 0.4774, 0.8313, 0.8195], ["Hf", 0.415, 0.3112, 0.8736], ["Hf", 0.7996, 0.9624, 0.8397], ["O", 0.9923, 0.5719, 0.8456], ["O", 0.9929, 0.0331, 0.9556], ["O", 0.6857, 0.5149, 0.8469], ["O", 0.1677, 0.3479, 0.6721], ["O", 0.1532, 0.4243, 0.7259], ["O", 0.017, 0.5134, 0.9596], ["O", 0.0306, 0.0448, 0.8425], ["Hf", 0.6169, 0.4565, 0.7047], ["O", 0.2762, 0.2786, 0.8331], ["O", 0.5692, 0.9522, 0.7823], ["O", 0.9834, 0.5027, 0.903], ["O", 0.5366, 0.6821, 0.9059], ["O", 0.3454, 0.6734, 0.6745], ["O", 0.0022, 0.9755, 0.6748], ["O", 0.9033, 0.1881, 0.8432], ["Sc", 0.3415, 0.5007, 0.6973], ["O", 0.8483, 0.0007, 0.7934], ["Hf", 0.2356, 0.08, 0.8225], ["O", 0.9758, 0.7629, 0.7914], ["Hf", 0.7645, 0.6417, 0.8076], ["O", 0.6663, 0.0305, 0.9059], ["N", 0.8243, 0.9034, 0.8863], ["O", 0.8341, 0.5221, 0.7272], ["O", 0.164, 0.338, 0.9571], ["Hf", 0.6475, 0.6752, 0.8714], ["Hf", 0.9505, 0.9106, 0.7665], ["O", 0.8491, 0.7812, 0.8412], ["Hf", 0.6117, 0.1394, 0.8689], ["O", 0.655, 0.3205, 0.9604], ["Hf", 0.6474, 0.1608, 0.6962], ["O", 0.2094, 0.4964, 0.9066], ["O", 0.5008, 0.5008, 0.9616], ["Hf", 0.1652, 0.5983, 0.874], ["N", 0.9997, 0.4977, 0.6776], ["Hf", 0.8189, 0.8333, 0.6993], ["O", 0.1207, 0.9474, 0.9153], ["O", 0.4705, 0.1141, 0.9059], ["O", 0.9956, 0.8397, 0.7258], ["Hf", 0.1672, 0.1554, 0.9298], ["O", 0.6915, 0.8607, 0.9579], ["O", 0.5672, 0.0029, 0.729], ["Hf", 0.5051, 0.3459, 0.941], ["Hf", 0.0014, 0.3327, 0.6946], ["Hf", 0.58, 0.323, 0.8103], ["N", 0.1414, 0.4335, 0.8438], ["Hf", 0.759, 0.0649, 0.7629], ["O", 0.173, 0.8246, 0.6773], ["Hf", 0.6545, 0.1543, 0.9372], ["O", 0.8346, 0.9665, 0.7349], ["O", 0.4082, 0.6726, 0.7306], ["N", 0.8416, 0.1873, 0.9542], ["O", 0.8188, 0.1789, 0.6721], ["O", 0.2848, 0.7345, 0.8414], ["Hf", 0.1289, 0.741, 0.8133], ["N", 0.5341, 0.4822, 0.7955], ["Hf", 0.0183, 0.3626, 0.9325], ["Hf", 0.8026, 0.4721, 0.8779], ["O", 0.6287, 0.2074, 0.781], ["O", 0.2143, 0.1586, 0.8832], ["Hf", 0.9982, 0.8825, 0.8758], ["O", 0.1281, 0.0594, 0.7853], ["O", 0.3229, 0.976, 0.727], ["O", 0.7856, 0.472, 0.7935], ["O", 0.1782, 0.6887, 0.7287], ["O", 0.7444, 0.2882, 0.9004], ["Hf", 0.9521, 0.3789, 0.8217], ["O", 0.0173, 0.2047, 0.9054], ["N", 0.3267, 0.1555, 0.9552], ["O", 0.3487, 0.6645, 0.9604], ["O", 0.6035, 0.4192, 0.8999], ["O", 0.1459, 0.8908, 0.844], ["N", 0.6041, 0.7534, 0.8351], ["O", 0.4959, 0.4855, 0.6732], ["O", 0.1667, 0.1435, 0.7284], ["Sc", 0.5474, 0.6207, 0.7571], ["O", 0.4402, 0.4254, 0.7306], ["Hf", 0.0917, 0.2394, 0.8609], ["O", 0.3921, 0.1815, 0.7855], ["Hf", 0.0055, 0.6571, 0.703], ["O", 0.7416, 0.7463, 0.7741], ["O", 0.8671, 0.6631, 0.9584], ["Hf", 0.4464, 0.0373, 0.7648], ["O", 0.8862, 0.2741, 0.7817], ["O", 0.1711, 0.8207, 0.9614], ["O", 0.3194, 0.1463, 0.6731], ["O", 0.4799, 0.0004, 0.9588], ["O", 0.752, 0.3177, 0.843], ["Hf", 0.0161, 0.6736, 0.9336], ["Hf", 0.7856, 0.3643, 0.7562], ["O", 0.0857, 0.5599, 0.7895], ["Hf", 0.3758, 0.4964, 0.8182], ["O", 0.6883, 0.8441, 0.6726], ["Hf", 0.8091, 0.9892, 0.9274], ["O", 0.214, 0.769, 0.9053], ["O", 0.8998, 0.6795, 0.894], ["O", 0.8245, 0.237, 0.7267], ["O", 0.6033, 0.2802, 0.7284], ["O", 0.4448, 0.4964, 0.8611], ["O", 0.3518, 0.3537, 0.9161], ["N", 0.4643, 0.1864, 0.8455], ["O", 0.651, 0.3274, 0.673], ["Hf", 0.1828, 0.0158, 0.7011], ["O", 0.6268, 0.0015, 0.8436], ["Hf", 0.3687, 0.8222, 0.7057], ["Hf", 0.3072, 0.9527, 0.9296], ["O", 0.8447, 0.6693, 0.6758], ["O", 0.4938, 0.9889, 0.6737], ["O", 0.3009, 0.8992, 0.7935]]}, "definitions": "The barrier for holes is the channel's valence edge less the insulator's, and that for electrons is the insulator's conduction edge less the channel's. By our own rule, the glass's valence edge passes over one filled level for every 20 anions, which in oxides usually puts it 0.2 to 0.7 eV under the highest, and with nitrogen can put it further. Its conduction edge passes over up to as many empty levels that are spread over fewer than ten atoms.", "run_times": ["r²SCAN and HSE06 on the channel's crystal (4 atoms): 11 s on 16 vCPUs (Intel Xeon).", "melt, quench and vibrations of the glass with PET-MAD, 6 runs (103 atoms): 1,043 to 2,090 s each on 4 vCPUs (AMD EPYC, Intel Xeon).", "r²SCAN relaxation of the glass in the DFT code, 6 runs (103 atoms): 337 to 747 s each on 16 vCPUs (AMD EPYC, Intel Xeon).", "levels of the glass in the DFT code, once with HSE06 and twice with dielectric-dependent PBE0, 6 runs (103 atoms): 491 to 1,050 s each on 16 vCPUs (AMD EPYC, Intel Xeon).", "melt and quench of the insulator on the channel with PET-MAD, 10 runs (285 atoms): 901 to 3,392 s each on 16 vCPUs (AMD EPYC, Intel Xeon).", "r²SCAN relaxation of the stack in the DFT code, 10 runs (375 atoms): 395 to 2,029 s each on 16 vCPUs (AMD EPYC, Intel Xeon)."]}